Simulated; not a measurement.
{"formula": "Pb4O(BO3)(PO4)", "space_group": "P2_1/c", "property": "point defect", "of": {"defect": "C on O's site", "site": ["O", "4e", 0.2098, 0.7202, 0.1639]}, "method": {"name": "r²SCAN supercell at one k-point, searched from several starting structures in PBEsol, relaxed in VASP, given its energies by single points in our DFT code, corrected for its size, and set against HSE06's band edges", "program": "VASP 6.6.1 for the supercells' structures, with our DFT code for their energies, our DFT code for the band edges and the permittivity, and pydefect 0.10.1 for the correction", "known_error": "Twenty-four acceptors' levels were 0.26 eV from measured ones on average, and mostly too deep; formation energies were 0.5 eV off for Schottky and Frenkel pairs, nearly all in halides, and a like calculation of neutral oxygen vacancies was 0.8 eV off. All those tests but the oxygen vacancies' had VASP's energies for the supercells, and not our DFT code's. The cells weren't relaxed again in our DFT code, which would usually change the energies only slightly. A capture's relaxation and emission peak are more sensitive to that."}, "notes": ["Each charge's spin was chosen at a k-point that splits degenerate levels, and in PBEsol unless another came close there, so a higher one may be the true one. Only the nearest neighbours are listed, so longer bonds may be left out. In such a compound of Pb, HSE06's gap may be too wide as well as too narrow, and the levels' depths err with it. The edges' error also passes into the formation energies of charged states, and of those with a shallow or localised carrier.", "The remaining notes are on the crystal's structure and ground state.", "The gap in r²SCAN is typically 20 to 30% too narrow, by our tests.", "With spin–orbit coupling a gap in r²SCAN is usually too narrow, so it needn't be nearer the real one than the gap without."], "caution": "Some of these results are doubtful; see the notes after them.", "structure": {"cell": {"a": 10.202, "b": 7.029, "c": 13.004, "beta": 112.93}, "sites": [["Pb", "4e", 0.0465, 0.1966, 0.4247], ["Pb", "4e", 0.2594, 0.0086, 0.7938], ["Pb", "4e", 0.2724, 0.5085, 0.7688], ["Pb", "4e", 0.3662, 0.7278, 0.0674], ["B", "4e", 0.0398, 0.7396, 0.3585], ["P", "4e", 0.3974, 0.2503, 0.1031], ["O", "4e", 0.0251, 0.126, 0.5983], ["O", "4e", 0.0347, 0.0973, 0.2123], ["O", "4e", 0.1851, 0.7484, 0.8859], ["O", "4e", 0.2098, 0.7202, 0.1639], ["O", "4e", 0.2941, 0.0821, 0.0917], ["O", "4e", 0.3242, 0.1093, 0.5055], ["O", "4e", 0.4323, 0.1417, 0.7141], ["O", "4e", 0.4627, 0.6767, 0.4022]], "relaxed_in": "r²SCAN", "starting_structure": "a measured one from the Crystallography Open Database"}, "values": {"host_band_gap_eV": 3.91, "stable_charges": null, "transition_levels": [{"charges": "+4/+3", "above_valence_band_eV": 1.8, "below_conduction_band_eV": 2.11}, {"charges": "+3/0", "above_valence_band_eV": null, "below_conduction_band_eV": null}, {"charges": "0/-1", "above_valence_band_eV": null, "below_conduction_band_eV": null}, {"charges": "-1/-2", "above_valence_band_eV": 2.13, "below_conduction_band_eV": 1.78}], "formation_energy_with_fermi_level_at_valence_band_top_eV": {"+4": -2.24, "+3": -0.44, "+2": null, "+1": 3.77, "0": null, "-1": 6.79, "-2": 8.92}, "formation_energy_with_fermi_level_in_mid_gap_eV": null, "growth_for_these_energies": {"favours_the_defect": "most", "chemical_potentials_from_elements_at_0_K_eV": {"C": 0.0, "O": -2.56}, "in_equilibrium_with": ["elemental C", "elemental Pb", "solid Pb₂B₂O₅ from the Materials Project", "solid Pb₄O(PO₄)₂ from the Materials Project"]}, "unpaired_electrons": {"+4": 0, "+3": 1, "0": 0, "-1": 1, "-2": 0}}, "ground_state": {"method": "r²SCAN", "program": "our DFT code", "energy_above_hull_meV_per_atom": 0, "magnetic_order": "none"}, "notes_on_the_results": {"notes": ["Charges from +4 to −4 were calculated, in a supercell of 112 atoms whose images lie 12.4 Å apart. There, at one mean-value k-point, away from Γ, VASP relaxed 33 defect structures with PBEsol, and then, with r²SCAN, the best at each charge that the defect held. A relaxation stops, often at its first step in the second functional, once it is predicted to gain under 4 meV more in the first or 8 meV in the second, and that gain is counted. One that runs out of steps may have up to 50 meV left. The size correction (after Kumagai and Oba) uses a static permittivity of 20 to 33 by axis. Of three sites it is on the one that is lowest at a charge of −2, by 0.21 and 0.29 eV in PBEsol. Its other charges were started only there, and on another site its levels may differ. Of the eight sites that O has, only three were calculated.", "Aligned by the mean electrostatic potential, HSE06's valence-band top lies 0.50 eV below r²SCAN's, and its conduction-band bottom 0.17 eV above r²SCAN's, whose gap is 3.24 eV with the supercell's settings. These values leave out spin–orbit coupling, which narrows the ground state's gap by 0.23 eV. Unless it is said below, a deep level stays put while those edges move, so its depth changes by that edge's shift.", "The formation energies and levels are from single points in our DFT code with r²SCAN, at the same k-point, on the structures that VASP relaxed: the perfect cell's and the defect's at charges of +4, +3, +2, +1, 0, −1, −2, −3 and −4, and also as the trapped hole distorts it. The elements' energies are our DFT code's too, as the chemical potentials are. The structures, the spins, the orbitals that decide which states count and the relaxation that follows a capture are VASP's. So are r²SCAN's own gap and band edges above, and the energy by which the perfect crystal traps a carrier, which therefore compares only roughly with the energies here.", "At a charge of −2, it has 4 Pb at 2.25 to 2.28 Å, where O had 4 Pb at 2.24 to 2.42 Å. At a charge of −1, with one unpaired electron and 65% of the atoms' spin on one C and one Pb, it has 4 Pb at 2.31 Å, where O had 4 Pb at 2.24 to 2.42 Å. At a charge of −4, it has 4 Pb at 2.23 to 2.29 Å, where O had 4 Pb at 2.24 to 2.42 Å, and 2 Pb atoms have moved 0.8 to 0.9 Å off their sites. At a charge of +3, with one unpaired electron and 53% of the atoms' spin on one C, it has 1 O at 1.24 Å, where O had 4 Pb at 2.24 to 2.42 Å (of which 4 Pb are now 2.59 to 4.26 Å away), and lies 1.8 Å off the site. At a charge of +4, it has 1 O at 1.15 Å, where O had 4 Pb at 2.24 to 2.42 Å (of which 4 Pb are now 2.76 to 3.91 Å away), and lies 1.5 Å off the site, and one O atom has moved 1.0 Å off its site.", "At a charge of 0 it or the atoms near it can rearrange, but the best such structure that was found misses being stable by 0.16 eV where it comes nearest: it has 4 Pb at 2.19 to 2.36 Å, where O had 4 Pb at 2.24 to 2.42 Å.", "At a charge of −4, but for the move of the conduction-band bottom to HSE06's, electrons are bound hardly more deeply than in the perfect crystal, if at all, and may lie on the host. So that charge isn't counted. The closed shell at a charge of 0 came out unstable beside a stable open one, from whose structure it wasn't started. So a lower form or spin of it may have been missed, and its energy and levels aren't settled. That charge may be the lowest in mid-gap, so the energy there isn't settled. Whether a charge more negative than −2 is stable isn't known, since that turns on an energy that this method can't give.", "These numbers aren't settled, and are only for information. With the Fermi level at the valence-band top, the formation energy came out at 5.15 eV at a charge of 0, 12.76 eV at −3 and 15.96 eV at −4.", "O₂ is taken as no richer than at 1000 K and 1 bar, and all else is at 0 K. With the Fermi level near enough to the valence-band top its energy is below zero, so it would form until it had pushed the Fermi level back.", "With two or more holes, this defect may have a lower structure than the search found, since the atoms around it can then bond or move in more ways than were tried. So the values that this is likeliest to change aren't given, and the others are for the structures that were found.", "At some charges this defect may be lower with a carrier that traps itself beside it, since such a trap wasn't sought at every charge. So the values that this is likeliest to change aren't given, and the others are for the structures that were found.", "The remaining notes are on the crystal's structure and ground state.", "The ground state's band edges weren't searched for again with spin–orbit coupling, so its gap with that may be too wide."]}, "run_times": {"this_property": ["Our DFT code, r²SCAN single point (56 atoms, 12 k-points): 13 s on 16 vCPUs (Intel Xeon).", "Our DFT code, HSE06 single point with band energies (56 atoms, 9 k-points, bands at 1 k-point): 5.0 min on 32 vCPUs (Intel Xeon).", "Our DFT code, r²SCAN single point with band energies (56 atoms, 24 k-points, bands at 4 k-points): 12 s on 16 vCPUs (AMD EPYC).", "Our DFT code, r²SCAN DFPT Γ-point phonons, permittivity and Born charges with their ground state (56 atoms, 12 k-points, further k-points of its own for the field's response): 3.5 min on 16 vCPUs (AMD EPYC).", "pydefect, finite-size charge corrections, 52 runs: 2 to 8 s each on 4 vCPUs, summing to 2.4 min.", "Our DFT code, r²SCAN single point, 11 runs (112 atoms, 1 k-point): from 93 s to 4.0 min (spin-polarised, charged cell) on 4 vCPUs (Intel Xeon), summing to 30 min.", "Our DFT code, r²SCAN single point with band energies (56 atoms, 24 k-points, bands at 12 k-points): 65 s on 4 vCPUs (Intel Xeon).", "Its runs, timed or not, include those on the perfect crystal, and any on an element, but not those behind its hull of competing phases."]}}